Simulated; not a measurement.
{"title": "Diffusion of La through TiN, by Ti vacancies", "series": ["Guests in TiN, on the Ti site", "La in conducting nitrides, on a metal's site"], "method": "Plane-wave PAW DFT in our DFT code, in a neutral periodic cell of the ideal crystal, of fixed size, at 0 K, with no zero-point energy or spin–orbit coupling. The learned potential PET-OMat-S 1.0 proposed starting structures, and gives none of the values. r²SCAN relaxed them with quicker settings: a 2×2×2 k-mesh, a smearing of 0.2 eV, coarser grids, larger cores for a host's late metals, and plane waves that fade out around 390 eV. r²SCAN's energies are single points at those structures, on a 6×6×6 mesh (interpolated from a coarser one) with that cutoff at 510 eV and a search for lower electronic and magnetic states, and are extrapolated from a smearing of 0.1 eV to none. PBEsol, RPBE and optB86b-vdW gave single points on the coarse mesh, with spin only where r²SCAN has moments and with those structures stretched to each one's own lattice, and take r²SCAN's correction for the mesh.", "search": "The potential found 4 forms and tried 36 paths between them. r²SCAN then made 5 relaxations, screened the saddles that could matter by single points, and made 4 climbing-image elastic bands, from bent starts. No saddle's vibrations were calculated. The search allows one vacancy, within 5.4 Å of the guest, and at most one host atom on a wrong site, so it leaves out clusters of vacancies. This is diffusion through the perfect lattice, while in a real film grain boundaries are often much faster.", "definitions": "The migration barrier is the highest saddle of the lowest path found on which the guest can travel without end, over the defect's lowest form. The pair has to travel as a whole, so the vacancy must also get round the guest, or leave it and come back. A binding energy is positive where the two attract. The activation energies are the highest saddle over the lone guest on its site, with and without the cost of making the vacancy, and hold at low temperature while few guests are paired. But where a vacancy costs less than the binding energy, most guests on these sites are paired in equilibrium, so the one with equilibrium vacancies counts from the pair, and equals the migration barrier. Clusters aren't allowed for. A guest that prefers another sort of site has to pay that difference too. A removed host atom goes to a reservoir at either of two limits. Each is where the host meets that pure element (hexagonal close-packed Ti; N₂ gas) or, if that comes first, where the other element's vacancies cost nothing. Each method has its own limits, which are named as in r²SCAN. These are outer bounds, which ignore antisites, the host's other compounds and any that the guest would form. A relaxation volume is by how much the defect would swell a free crystal, and directions are on the conventional cell's three axes.", "known_errors": "Against measurements, the main method's activation energies with equilibrium vacancies, taken at a pure element's chemical potential or midway between the two and not at these records' narrower limits, were 51% off on average (2.25 eV, and at worst 101% too high, for Mo in MoSi₂) for 10 cases in TiC, ZrC, NbC, NiAl, MoSi₂, TiSi₂, CoSi₂ and TiN, and 9 were too high. That misses our mark for the values. The other functionals erred alike. The cell's size and the search's limits explain a part. The rest, which wasn't tested, is probably that real samples are off stoichiometry, and diffuse by clusters of defects or along boundaries. So diffusion in a real film may be many decades faster. The barrier wasn't checked apart from the other terms. In tests, a final mesh 1.6 times as dense moved 9 barriers by 0.01 eV on average (0.4% of their size, and 0.03 eV at most), and 21 vacancies' formation energies by 0.03 eV on average (1.4% of their size, and 0.13 eV at most). Cells of twice the size moved 14 barriers by 0.09 eV on average (3.0% of their size, and 0.39 eV at most), and 12 vacancies' formation energies by 0.07 eV on average (2.3% of their size, and 0.29 eV at most). VASP in our DFT code's place moved 7 barriers by 0.01 eV on average (0.3% of their size, and 0.02 eV at most), and 4 vacancies' formation energies by 0.01 eV on average (0.3% of their size, and 0.02 eV at most). The search can miss a lower path or form. Of 53 routes that a test searched again, twice as hard and with other potentials, 4 ended with a saddle or a resting form over 0.1 eV lower, and 2 with one that much higher, by up to 23% of the barrier. Binding energies are less sure in proportion. The denser mesh moved 7 of them by 0.03 eV on average (9% of their size, and 0.06 eV at most), and the larger cells moved 10 by 0.04 eV (10%, and 0.14 eV at most).", "host": {"name": "TiN", "structure": "rock salt", "space_group": "Fm-3m (225)", "r²SCAN lattice constants, Å": [4.232, 4.232, 4.232], "r²SCAN bulk modulus, GPa": 296, "supercell": "128 sites, at least 11.97 Å from their images", "formation energy, eV per atom": {"r²SCAN": -1.95, "PBEsol": -1.93, "RPBE": -1.52, "optB86b-vdW": -1.94}, "r²SCAN mean Bader charges, e": {"Ti": 1.83, "N": -1.83}, "r²SCAN chemical potentials, in eV from the pure elements'": {"Ti-rich (where N vacancies cost nothing)": {"Ti": -0.89, "N": -3.01}, "N-rich (where Ti vacancies cost nothing)": {"Ti": -3.11, "N": -0.8}}}, "values": {"migration barrier, eV": {"r²SCAN": 3.47, "PBEsol": 3.58, "RPBE": 3.15, "optB86b-vdW": 3.48}, "vacancy's formation energy, eV": {"against pure Ti": {"r²SCAN": 3.11, "PBEsol": 3.63, "RPBE": 2.75, "optB86b-vdW": 3.46}, "Ti-rich (where N vacancies cost nothing)": {"r²SCAN": 2.22, "PBEsol": 2.54, "RPBE": 1.76, "optB86b-vdW": 2.52}, "N-rich (where Ti vacancies cost nothing)": {"r²SCAN": 0.0, "PBEsol": 0.0, "RPBE": 0.0, "optB86b-vdW": 0.0}}, "activation energy with equilibrium vacancies, eV": {"Ti-rich (where N vacancies cost nothing)": {"r²SCAN": 5.43, "PBEsol": 5.9, "RPBE": 4.69, "optB86b-vdW": 5.77}, "N-rich (where Ti vacancies cost nothing)": {"r²SCAN": 3.47, "PBEsol": 3.58, "RPBE": 3.15, "optB86b-vdW": 3.48}}, "binding energy of the lowest pair, eV": {"r²SCAN": 0.26, "PBEsol": 0.22, "RPBE": 0.23, "optB86b-vdW": 0.22}, "activation energy at a fixed concentration of vacancies, eV": {"r²SCAN": 3.22, "PBEsol": 3.37, "RPBE": 2.92, "optB86b-vdW": 3.26}, "r²SCAN binding energy of a pair 5.18 Å apart, partly with the quicker settings, eV": 0.08, "the path's highest hop that moves the guest": {"in which": "the guest moves 2.63 Å", "its top over the lowest pair, eV": {"r²SCAN": 2.27, "PBEsol": 2.33, "RPBE": 2.23, "optB86b-vdW": 2.27}}, "directions": "That barrier is for travel in all three dimensions.", "agreement": "r²SCAN, PBEsol, RPBE and optB86b-vdW put the migration barrier from 3.15 to 3.58 eV, a spread of 12% of r²SCAN's value."}, "rates": {"about": "Each is log₁₀ of a rate in s⁻¹, as ν exp(−E/kT) with that functional's energy. ν is 6.7 THz, the frequency in a sine-shaped well of the limiting hop's r²SCAN height, length and mass. That leaves out the entropy and the number of equivalent hops, which can add two or more decades, and an error of 0.1 eV is 0.75 decades at 400 °C.", "one pair's passages over the highest saddle": {"100 °C": {"r²SCAN": -34.1, "PBEsol": -35.5, "RPBE": -29.7, "optB86b-vdW": -34.1}, "400 °C": {"r²SCAN": -13.2, "PBEsol": -14.0, "RPBE": -10.7, "optB86b-vdW": -13.2}, "800 °C": {"r²SCAN": -3.5, "PBEsol": -4.0, "RPBE": -2.0, "optB86b-vdW": -3.5}}}, "the lowest form, in r²SCAN": {"form": "The guest is on a site of Ti, 0.18 Å from its centre. Empty site: Ti (2.8 Å from the guest).", "guest's nearest atoms' distances, Å": {"N": [2.27, 2.27, 2.33, 2.33, 2.4, 2.4]}, "guest's Bader charge, e": 1.6, "guest's Bader volume, Å³": 15.4, "guest's moment, μB": 0.0, "relaxation volume, Å³": 14.2, "atoms around the guest (x y z from it, Å)": "N 0.00 -0.30 2.25; N 0.00 2.25 -0.30; N 2.32 -0.13 -0.13; N -2.33 -0.13 -0.13; N 0.00 -2.39 -0.12; N 0.00 -0.12 -2.39; Ti -2.17 -0.10 2.07; Ti -2.17 2.07 -0.10; Ti 2.18 2.07 -0.11; Ti 2.18 -0.11 2.07; Ti 0.00 -2.32 2.06; Ti 0.00 2.06 -2.32; Ti -2.15 -2.28 -0.12; Ti -2.15 -0.12 -2.28; Ti 2.15 -0.12 -2.28; Ti 2.15 -2.28 -0.12; Ti 0.00 -2.27 -2.27"}, "the highest saddle, in r²SCAN": {"on a hop in which": "an atom of Ti moves 2.78 Å", "that atom's nearest atoms' distances, Å": {"N": [1.86, 1.86, 1.99, 2.19]}, "guest's nearest atoms' distances, Å": {"N": [2.27, 2.32, 2.34, 2.34, 2.38, 2.39]}, "guest's Bader charge, e": 1.58, "guest's Bader volume, Å³": 15.4, "guest's moment, μB": 0.0, "relaxation volume, Å³": 20.3, "atoms around the guest (x y z from it, Å)": "N 0.00 2.25 -0.28; N 0.05 -0.07 2.31; N -2.33 -0.09 -0.13; N 2.33 -0.12 -0.16; N 0.00 -2.37 -0.12; N -0.01 -0.09 -2.39; Ti -2.19 2.09 -0.10; Ti -2.22 -0.05 2.06; Ti 2.33 -0.24 1.93; Ti 2.18 2.12 -0.21; Ti -0.01 -2.25 2.07; Ti 0.00 2.08 -2.32; Ti -2.17 -2.25 -0.13; Ti 2.15 -0.09 -2.28; Ti 2.16 -2.28 -0.15; Ti -2.17 -0.08 -2.28; Ti -0.01 -2.24 -2.27"}, "path": {"about": "Energies here are r²SCAN's with the quicker settings, over form A, which is the lowest with the final ones. These hops can be repeated without end, and each round advances the guest by 1.5 Å along [1 0 1] on average.", "forms": {"A": {"energy, eV": 0.0, "form": "The guest is on a site of Ti, 0.18 Å from its centre. Empty site: Ti (2.8 Å from the guest)."}, "B": {"energy, eV": 0.18, "form": "The guest is on a site of Ti, 0.01 Å from its centre. Empty site: Ti (5.2 Å from the guest)."}}, "hops": [{"from": "A", "to": "B", "in which": "an atom of Ti moves 2.78 Å", "top, eV": 3.49}, {"from": "B", "to": "A", "in which": "an atom of Ti moves 2.78 Å", "top, eV": 3.49}, {"from": "A", "to": "A", "in which": "the guest moves 2.63 Å", "top, eV": 2.3}]}, "run_times": ["r²SCAN relaxation of the perfect supercell, in our DFT code (128 atoms): 56 s on 16 vCPUs (AMD EPYC).", "r²SCAN single points at the full cutoff, on the fine mesh with a search for lower electronic states, and on the coarse mesh, in our DFT code, 2 runs (127 to 128 atoms): 344 to 407 s each on 32 vCPUs (AMD EPYC).", "single points in PBEsol, RPBE, optB86b-vdW, in our DFT code, 2 runs (127 to 128 atoms): 116 to 128 s each on 8 vCPUs (AMD EPYC).", "relaxations of a reference crystal or molecule in each functional, in our DFT code, 8 runs (2 to 4 atoms): 6 to 32 s each on 8 vCPUs (AMD EPYC).", "a search for forms and paths with the learned potential PET-OMat-S 1.0, which only proposes structures (127 atoms): 649 s on 8 vCPUs (AMD EPYC).", "a stretch of the search for the lowest path, which is many r²SCAN relaxations and elastic bands, in our DFT code (127 atoms): 66 s on one H100.", "r²SCAN single points at the full cutoff, on the fine mesh with a search for lower electronic states, and on the coarse mesh, in our DFT code, 4 runs (127 to 128 atoms): 35 to 56 s each on one H100.", "single points in PBEsol, RPBE, optB86b-vdW, in our DFT code, 2 runs (127 to 128 atoms): 10 to 32 s each on one H100.", "a search for single sites' forms with the learned potential PET-OMat-S 1.0, which only proposes structures, 2 runs (127 to 128 atoms): 79 to 436 s each on 4 vCPUs (AMD EPYC, Intel Xeon).", "r²SCAN relaxations of one site, in our DFT code, 2 runs (127 to 128 atoms): 64 to 87 s each on 8 vCPUs (AMD EPYC, AMD EPYC 9755)."]}